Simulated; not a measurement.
{"formula": "Sc2MnIn", "space_group": "P4/mmm", "property": "magnetic ground state among collinear orders", "method": {"name": "r²SCAN", "program": "dft", "known_error": "On metals of V to Ni other than oxides and halides in our tests, it told rightly whether a magnet has a net moment or is an antiferromagnet in 82 of 96, made strong magnets' net moments 14% too large on average, and gave moments to 13 of 22 that have no magnetic order. Its competing phases and elements may have used any of our builds. Put on one zero, their energies agreed within 0.13 meV per atom in nine of ten, but about one magnetic run in fifty ended in another state."}, "notes": ["The moments are spins alone, and a site's is that within a sphere whose radius is about 0.4 of its atom's shortest bond.", "Moments that are too large can reverse the polarisation's sign, as they do in iron.", "In our tests r²SCAN made most magnetic metals' net moments too large, a few by over half. A weak moment can be several times too large, and even a large one may not be real."], "caution": "Some of these results are doubtful; see the notes after them.", "structure": {"cell": {"a": 3.425, "c": 7.129}, "sites": [["Sc", "2g", 0, 0, 0.2303], ["Mn", "1c", 0.5, 0.5, 0], ["In", "1d", 0.5, 0.5, 0.5]], "relaxed_in": "r²SCAN", "starting_structure": "a calculated one from the Alexandria database"}, "values": {"magnetic_order": "ferromagnetic", "kind_of_order_is_decided_in_this_method": false, "net_moment_μB_per_formula_unit": 3.03, "magnetisation_T": 0.42, "site_moments_μB": {"Sc": -0.3, "Mn": 3.95}, "spin_polarisation_at_fermi_level_percent": -40, "list_of_orders": [{"order": "parallel spins", "energy_meV_per_magnetic_atom": 0}, {"order": "spins opposed in none of the Mn–Mn pairs at 3.42 Å, none at 4.83 Å and all at 7.17 Å", "energy_meV_per_magnetic_atom": 0.9}, {"order": "spins opposed in 1/4 of the Mn–Mn pairs at 3.42 Å, half at 4.83 Å and all at 7.17 Å", "energy_meV_per_magnetic_atom": 119}, {"order": "spins opposed in half of the Mn–Mn pairs at 3.42 Å, all at 4.83 Å and all at 7.17 Å", "energy_meV_per_magnetic_atom": 181}, {"order": "spins opposed in all of the Mn–Mn pairs at 3.42 Å, none at 4.83 Å and all at 7.17 Å", "energy_meV_per_magnetic_atom": 342}]}, "ground_state": {"method": "r²SCAN", "program": "dft", "energy_above_hull_meV_per_atom": 35}, "notes_on_the_results": {"notes": ["By their coarse meshes of k-points, the list's energies can be several meV off.", "The polarisation is averaged over about 0.1 eV, and is negative since it favours the minority spin.", "The magnetic order is undecided, since the lowest states are too close to rank with confidence. One of them has opposed spins and no net moment, and the values are for another. The opposed moments on Sc are too small to count in the order's name, and over 0.5 μB they would make it ferrimagnetic.", "This is the lowest state found from eight collinear starts. The list's distances and energies, per Mn, are from rougher runs with fewer k-points, on the structure relaxed from parallel spins. With the two compared states relaxed and with the full k-points, the best other state lies 1.8 meV per Mn higher. The list leaves out further states, from +202 up."]}}